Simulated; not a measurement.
{"formula": "Mg2IrSi2", "space_group": "P4/mbm", "property": "plasma frequency and Fermi velocity", "method": {"name": "r²SCAN", "program": "The DFT code and BoltzTraP2 26.3.1", "known_error": "In our tests on 28 metals, its plasma frequencies missed the measured ones by 13% in the median and were mostly too high, most of all in the magnets Fe and FeSn, at 1.7 and 2.6 times the measured."}, "notes": ["BoltzTraP2 interpolated the bands from 330 irreducible k-points. The sums over the Fermi surface are at 300 K, without spin–orbit coupling. The plasma frequency is Drude's, unscreened. All electrons are taken to have one mean free path λ, which isn't calculated. Correlations that make electrons heavier are left out."], "values": {"plasma_frequency_eV": 3.99, "rms_fermi_velocity_1e5_m_per_s": 8.5, "resistivity_times_mean_free_path_1e-16_ohm_m2": 26.6, "lowest_plasma_frequency_eV": 3.48, "highest_plasma_frequency_eV": 4.84, "resistivity_times_mean_free_path_along_best_axis_1e-16_ohm_m2": 18.3, "resistivity_times_mean_free_path_along_worst_axis_1e-16_ohm_m2": 34.4}, "structure": {"cell": {"a": 6.217, "c": 4.158}, "sites": [["Mg", "4g", 0.1778, 0.6778, 0], ["Ir", "2b", 0, 0, 0.5], ["Si", "4h", 0.3667, 0.8667, 0.5]], "relaxed_in": "r²SCAN", "starting_structure": "a calculated one from the Open Quantum Materials Database"}, "ground_state": {"method": "r²SCAN", "program": "dft", "energy_above_hull_meV_per_atom": 9, "magnetic_order": "none"}, "notes_on_the_results": {"notes": ["The plasma frequency is 3.48 eV in the ab plane and 4.84 along c, with a root mean square of 3.99. On their own k-mesh, these sums have 0.14 states per eV and atom at the Fermi level.", "The resistivity times λ is 34.4 × 10⁻¹⁶ Ω m² in the ab plane and 18.3 along c, with a harmonic mean of 26.6."]}, "run_times": {"this_property": ["r²SCAN single point with band energies (10 atoms, 300 k-points, bands at 60 k-points): 14 s on 4 vCPUs (AMD EPYC).", "r²SCAN single point with band energies, 4 runs (10 atoms, 300 k-points): from 6 s (bands at 135 k-points) to 9 s (bands at 320 k-points) on 16 vCPUs (AMD EPYC), summing to 32 s.", "BoltzTraP2, band interpolation and Boltzmann transport, 3 runs (10 atoms, 4 bands): from 5 s (135 irreducible k-points) to 6 s (330 irreducible k-points) on 4 vCPUs (AMD EPYC), summing to 17 s.", "Together these used 11 vCPU-minutes."]}}